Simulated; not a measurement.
{"material": "amorphous SiO₂/largely crystalline HfO₂ with an oxide layer of 50% Dy and 50% Ta", "family": "dipole layers between amorphous silica and largely crystalline hafnia", "design": {"dopant": "Ta", "codopant": "Dy", "share": 50}, "added_cations_1e14_per_cm2": {"Dy": 3.63, "Ta": 3.63}, "method": "Learned potentials made this structure. NEP89 quenched the two films, and PET-MAD relaxed them, and then, with every mass set to 25 u, melted the middle of the stack at 5000 K, held it at 3200 K for 4.5 ps, cooled it to 1400 K in 9 ps and then to 100 K, and relaxed it. r²SCAN in our DFT code at 500 eV (PAW, Γ point, dipole correction) then relaxed it for up to 12 steps, towards 0.12 eV/Å. Atoms tagged 0 stayed where the potentials put them, and those tagged 2 moved as one body. The undoped stacks' and crystalline oxides' values were calculated beforehand in our DFT code, with the same PAW files. A threshold shift is the vacuum step of a blank, which is the same stack with a layer of HfO₂, less this stack's. The learned potential is poor for open 4f shells, so it melted Y in place of Dy, and only the DFT relaxation tells the two apart. There Dy is trivalent, with its 4f electrons held in the core, so their levels are left out of the gap.", "check_against_measurements": "This method missed its check: for six elements, differences between mean shifts were 0.32 V off, where 0.25 was allowed and predicting no change gives 0.44. That supports a large change's direction, and not its size. The other quantities are unchecked. Measured with Dy alone, in other stacks: about −0.25 V from a 1 nm cap, of which an unknown share reached the interface (Van Elshocht et al., Journal of Vacuum Science and Technology B 27, 209, 2009).", "limits": "There is no silicon channel, gate metal or fixed charge, and the layer was put at the interface by hand. The potentials have no explicit long-range electrostatics. PET-MAD's energies favour large dipoles more than r²SCAN's do, so it probably exaggerates differences between layers. The slab's free faces can set its gap. The melt's height is fixed by an assumed volume for each oxide, which the added thickness mostly repeats.", "note": "This is one small glass. Its step scatters from glass to glass by 0.6 to 1.2 V, depending on the layer, so only the mean of many is a prediction. A state's shares are as our DFT code divides it among the atoms, and another division would give other shares.", "caution": "Some of these results are doubtful; see the notes after them.", "zero_of_the_shifts": "The blank only adds HfO₂ to HfO₂, which should shift nothing, yet its vacuum step lies 0.26 ± 0.05 V from that of the stack with no layer, for an unknown cause. So the zero of these shifts is unsure by about that much, and those from the blank were mostly more negative than the measured ones. This layer's mean shift is negative from the blank and positive from the stack with no layer, so the calculation doesn't show which way it moves a threshold.", "threshold_shift_of_all_cells_V": {"mean": -0.116, "standard_error": 0.074, "cells": 128, "mean_from_the_stack_with_no_layer": 0.149}, "r2SCAN": {"vacuum_step_hafnia_less_silica_eV": -1.189, "slab_gap_eV": 3.762, "highest_filled_state_shares": {"O": 0.94, "Si": 0.0, "Hf": 0.06, "Dy": 0.0, "Ta": 0.0}, "lowest_empty_state_shares": {"O": 0.37, "Si": 0.0, "Hf": 0.12, "Dy": 0.01, "Ta": 0.49}, "threshold_shift_V": -0.456, "largest_force_left_eV_per_angstrom": 0.08, "dopants": {"Dy": {"effective_coordination_number": 5.32, "oxygen_bond_angstrom": 2.276, "share_of_its_oxygens_on_Si": 0.44, "share_of_its_oxygens_on_Hf": 0.39}, "Ta": {"effective_coordination_number": 4.9, "oxygen_bond_angstrom": 1.938, "share_of_its_oxygens_on_Si": 0.0, "share_of_its_oxygens_on_Hf": 0.75}}, "Si_O_Si_bridges": 45, "oxygens_on_one_Si": 6, "O_O_bonds": 0}, "structure_from_the_learned_potentials": {"cell_angstrom": [10.5, 10.5, 30.0], "elements": "O O O O O O Si Si Si O O O Si O Si Si Si Si O O O O O Si O O O Si O O Si O O O Si O O O Si O O Si O O O O O Si Si O Si O O O O O Si O O Si O Si O Si Si Si O O Si O O O O Hf Hf O Hf Hf O O Hf O O O Hf O O O O O O O Hf O Hf O O O O O Hf Hf O O O Hf Hf Hf O Hf O Hf O O O Hf O Hf O O O O O Hf O O O O O Hf O O Hf O Hf O O O Hf O O Hf Hf O O Dy Dy Ta Dy O O O Dy O Ta O Ta O Ta O O O O O O O O O", "tags": "110011000000110100011000011101011011011011000001000010111000010101010111122221121222212121222121212221222112111121121212212111122212111111112212111111111111111111111111", "positions_angstrom": [[0.803, 5.987, 12.44], [5.4, 3.269, 12.072], [2.245, 6.961, 6.268], [9.739, 0.756, 5.481], [1.054, 0.95, 11.515], [9.209, 10.373, 11.945], [4.377, 3.445, 7.049], [8.325, 4.834, 6.83], [2.793, 5.748, 7.196], [3.972, 4.904, 6.417], [1.731, 2.239, 9.119], [9.006, 8.667, 5.809], [5.065, 10.476, 12.464], [4.429, 9.124, 13.019], [6.05, 4.673, 9.057], [7.801, 0.593, 11.509], [5.438, 9.182, 6.886], [8.047, 7.608, 6.606], [8.058, 1.578, 7.252], [3.012, 2.613, 11.477], [3.843, 7.358, 11.241], [2.16, 9.079, 8.018], [0.265, 2.458, 7.058], [9.608, 6.411, 8.84], [4.755, 3.789, 8.61], [7.059, 4.057, 10.162], [1.085, 6.929, 14.694], [0.306, 10.011, 11.598], [3.973, 8.956, 6.21], [7.482, 4.588, 12.86], [6.451, 1.424, 7.13], [7.825, 2.173, 11.642], [2.354, 5.383, 10.488], [10.213, 9.863, 7.688], [0.816, 5.206, 11.034], [0.606, 3.59, 11.11], [1.187, 9.284, 5.611], [5.272, 5.812, 9.925], [4.024, 2.737, 12.745], [9.506, 5.06, 7.942], [9.968, 5.831, 10.313], [4.792, 7.584, 12.571], [5.422, 9.258, 8.529], [1.712, 4.614, 7.668], [3.032, 2.526, 6.936], [6.487, 8.022, 6.479], [5.645, 2.652, 6.418], [3.694, 6.244, 10.064], [9.346, 2.083, 6.392], [3.34, 6.514, 8.509], [2.411, 8.58, 6.483], [6.914, 4.845, 7.676], [7.37, 10.341, 10.154], [8.411, 7.38, 8.215], [0.441, 9.443, 10.121], [0.66, 8.737, 12.569], [1.599, 2.331, 10.771], [0.404, 7.352, 8.612], [8.251, 6.157, 5.893], [1.647, 2.975, 7.69], [6.047, 0.08, 6.326], [0.294, 7.26, 13.303], [5.942, 1.275, 8.663], [6.958, 3.599, 11.734], [10.173, 9.781, 6.067], [5.853, 10.438, 9.545], [8.738, 3.546, 5.908], [4.888, 0.079, 10.839], [0.667, 8.96, 8.632], [6.748, 0.04, 12.691], [4.498, 6.518, 13.784], [4.381, 1.198, 13.248], [4.09, 6.496, 18.868], [2.048, 4.486, 22.986], [9.046, 4.48, 22.992], [0.297, 0.345, 22.695], [0.302, 7.07, 24.088], [7.291, 7.926, 20.479], [5.586, 9.438, 20.766], [7.3, 5.596, 22.708], [8.945, 0.29, 19.194], [7.3, 0.346, 22.702], [5.551, 5.926, 24.519], [0.281, 3.067, 22.504], [3.798, 1.817, 24.088], [2.081, 6.974, 20.469], [2.047, 0.677, 24.505], [5.637, 6.931, 20.843], [5.545, 3.114, 24.472], [1.017, 8.995, 16.617], [2.057, 8.37, 24.451], [3.816, 8.319, 22.499], [0.293, 1.818, 24.087], [8.89, 7.698, 16.686], [3.806, 7.072, 24.087], [3.988, 1.341, 18.656], [9.052, 8.367, 24.465], [9.1, 9.461, 20.848], [2.052, 5.93, 24.511], [2.04, 3.117, 24.454], [5.552, 9.732, 22.983], [0.309, 8.197, 20.38], [9.048, 0.672, 24.512], [3.801, 0.346, 22.693], [5.556, 8.368, 24.462], [7.175, 2.84, 20.353], [5.629, 0.058, 19.059], [5.551, 4.481, 22.995], [0.194, 6.895, 18.715], [3.893, 2.852, 20.411], [2.083, 4.167, 20.854], [5.545, 5.309, 18.091], [5.543, 0.672, 24.51], [0.41, 9.865, 19.034], [1.793, 3.687, 16.424], [7.296, 1.818, 24.094], [5.513, 1.616, 20.622], [9.047, 9.731, 22.985], [3.638, 3.957, 18.707], [9.055, 5.924, 24.516], [3.806, 3.068, 22.506], [1.847, 0.883, 17.269], [3.804, 5.594, 22.703], [0.349, 7.192, 16.634], [9.033, 1.712, 20.681], [5.494, 4.115, 20.816], [7.216, 1.354, 18.845], [9.039, 3.115, 24.47], [7.294, 3.065, 22.509], [2.05, 9.736, 22.979], [9.065, 6.9, 20.572], [0.298, 5.593, 22.702], [3.965, 7.9, 20.438], [2.028, 9.501, 20.854], [0.234, 2.91, 20.397], [9.033, 4.248, 20.713], [1.97, 1.643, 20.223], [3.674, 9.366, 18.963], [2.204, 5.564, 19.025], [6.079, 6.549, 16.528], [0.296, 8.317, 22.502], [7.304, 7.072, 24.094], [8.954, 5.52, 19.05], [7.306, 8.316, 22.504], [6.948, 8.442, 15.127], [8.387, 9.278, 13.885], [3.113, 5.422, 15.136], [0.11, 0.168, 16.297], [3.562, 2.567, 16.861], [3.452, 3.535, 14.012], [2.076, 6.144, 17.071], [9.531, 4.949, 16.928], [6.92, 6.273, 14.091], [7.226, 4.19, 18.754], [7.033, 8.169, 17.019], [6.4, 7.518, 12.425], [0.067, 3.375, 17.064], [5.744, 9.574, 17.26], [2.235, 0.119, 19.079], [4.727, 4.383, 16.454], [10.153, 10.21, 14.593], [0.443, 4.338, 18.921], [7.244, 6.729, 18.67], [9.007, 10.423, 17.131], [7.491, 9.236, 18.914], [10.175, 2.088, 15.799], [10.184, 2.044, 18.48], [9.187, 7.294, 13.579]]}, "structure_after_r2SCAN": {"cell_angstrom": [10.5, 10.5, 30.0], "elements": "O O O O O O Si Si Si O O O Si O Si Si Si Si O O O O O Si O O O Si O O Si O O O Si O O O Si O O Si O O O O O Si Si O Si O O O O O Si O O Si O Si O Si Si Si O O Si O O O O Hf Hf O Hf Hf O O Hf O O O Hf O O O O O O O Hf O Hf O O O O O Hf Hf O O O Hf Hf Hf O Hf O Hf O O O Hf O Hf O O O O O Hf O O O O O Hf O O Hf O Hf O O O Hf O O Hf Hf O O Dy Dy Ta Dy O O O Dy O Ta O Ta O Ta O O O O O O O O O", "tags": "110011000000110100011000011101011011011011000001000010111000010101010111122221121222212121222121212221222112111121121212212111122212111111112212111111111111111111111111", "positions_angstrom": [[0.844, 5.964, 12.394], [5.47, 3.284, 12.052], [2.245, 6.961, 6.268], [9.739, 0.756, 5.481], [1.141, 0.971, 11.487], [9.263, 10.388, 11.896], [4.377, 3.445, 7.049], [8.325, 4.834, 6.83], [2.793, 5.748, 7.196], [3.972, 4.904, 6.417], [1.731, 2.239, 9.119], [9.006, 8.667, 5.809], [5.168, 10.492, 12.474], [4.486, 9.145, 12.982], [6.05, 4.673, 9.057], [7.842, 0.586, 11.489], [5.438, 9.182, 6.886], [8.047, 7.608, 6.606], [8.058, 1.578, 7.252], [3.045, 2.677, 11.519], [3.806, 7.42, 11.162], [2.16, 9.079, 8.018], [0.265, 2.458, 7.058], [9.608, 6.411, 8.84], [4.755, 3.789, 8.61], [7.088, 4.056, 10.124], [1.248, 7.055, 14.529], [0.36, 10.065, 11.578], [3.973, 8.956, 6.21], [7.568, 4.637, 12.776], [6.451, 1.424, 7.13], [7.874, 2.173, 11.601], [2.373, 5.358, 10.464], [10.213, 9.863, 7.688], [0.831, 5.185, 10.99], [0.622, 3.58, 11.089], [1.187, 9.284, 5.611], [5.265, 5.798, 9.934], [4.113, 2.752, 12.745], [9.506, 5.06, 7.942], [9.976, 5.824, 10.305], [4.861, 7.654, 12.404], [5.422, 9.258, 8.529], [1.712, 4.614, 7.668], [3.032, 2.526, 6.936], [6.487, 8.022, 6.479], [5.645, 2.652, 6.418], [3.694, 6.246, 10.049], [9.346, 2.083, 6.392], [3.34, 6.514, 8.509], [2.411, 8.58, 6.483], [6.914, 4.845, 7.676], [7.409, 10.339, 10.126], [8.411, 7.38, 8.215], [0.47, 9.468, 10.108], [0.719, 8.78, 12.529], [1.655, 2.354, 10.771], [0.404, 7.352, 8.612], [8.251, 6.157, 5.893], [1.647, 2.975, 7.69], [6.047, 0.08, 6.326], [0.371, 7.285, 13.179], [5.942, 1.275, 8.663], [7.03, 3.606, 11.699], [10.173, 9.781, 6.067], [5.884, 10.434, 9.543], [8.738, 3.546, 5.908], [4.948, 0.105, 10.851], [0.667, 8.96, 8.632], [6.832, 0.057, 12.691], [4.65, 6.578, 13.612], [4.465, 1.219, 13.247], [4.478, 6.899, 18.556], [2.399, 4.909, 22.668], [9.396, 4.903, 22.674], [0.647, 0.768, 22.377], [0.652, 7.492, 23.77], [7.637, 8.374, 20.156], [5.937, 9.86, 20.433], [7.65, 6.018, 22.39], [9.292, 0.717, 18.826], [7.65, 0.769, 22.383], [5.901, 6.349, 24.201], [0.631, 3.489, 22.186], [4.148, 2.24, 23.769], [2.395, 7.391, 20.065], [2.397, 1.1, 24.186], [5.988, 7.368, 20.524], [5.896, 3.537, 24.154], [1.278, 9.427, 16.191], [2.407, 8.792, 24.133], [4.166, 8.742, 22.181], [0.643, 2.241, 23.768], [9.143, 8.394, 16.137], [4.157, 7.494, 23.769], [4.34, 1.742, 18.321], [9.403, 8.79, 24.146], [9.441, 9.892, 20.51], [2.403, 6.353, 24.192], [2.39, 3.539, 24.136], [5.902, 10.154, 22.665], [0.627, 8.648, 20.068], [9.399, 1.094, 24.194], [4.151, 0.769, 22.375], [5.907, 8.791, 24.144], [7.542, 3.237, 20.047], [5.978, 0.469, 18.732], [5.902, 4.904, 22.677], [0.25, 7.506, 18.394], [4.265, 3.23, 20.11], [2.452, 4.573, 20.535], [5.88, 5.627, 17.819], [5.893, 1.094, 24.192], [0.758, 10.31, 18.688], [2.147, 4.125, 16.369], [7.646, 2.24, 23.776], [5.874, 2.012, 20.311], [9.398, 10.154, 22.667], [4.064, 4.358, 18.434], [9.405, 6.347, 24.198], [4.156, 3.49, 22.188], [2.212, 1.279, 16.92], [4.154, 6.016, 22.384], [0.586, 7.642, 16.401], [9.399, 2.111, 20.342], [5.853, 4.522, 20.488], [7.558, 1.778, 18.516], [9.389, 3.538, 24.152], [7.644, 3.487, 22.191], [2.4, 10.158, 22.661], [9.37, 7.3, 20.38], [0.648, 6.015, 22.384], [4.304, 8.315, 20.117], [2.363, 9.929, 20.53], [0.576, 3.356, 20.09], [9.365, 4.641, 20.449], [2.312, 2.075, 19.881], [4.006, 9.778, 18.656], [2.65, 5.892, 18.738], [6.472, 6.777, 16.236], [0.646, 8.74, 22.184], [7.654, 7.494, 23.776], [9.285, 5.966, 18.834], [7.656, 8.739, 22.186], [6.997, 8.719, 14.818], [8.783, 9.447, 14.002], [3.257, 5.694, 14.996], [0.496, 0.673, 15.904], [3.896, 2.875, 16.431], [3.619, 3.538, 14.071], [2.33, 6.632, 16.881], [9.862, 5.513, 16.658], [7.056, 6.448, 13.848], [7.606, 4.594, 18.46], [7.266, 8.503, 16.692], [6.435, 7.57, 12.13], [0.348, 3.89, 16.794], [6.015, 9.905, 16.967], [2.584, 0.544, 18.752], [4.989, 4.761, 16.179], [10.535, 10.779, 14.196], [0.738, 4.877, 18.684], [7.612, 7.172, 18.354], [9.386, 10.982, 16.74], [7.854, 9.679, 18.554], [10.565, 2.647, 15.476], [10.515, 2.556, 18.167], [9.274, 7.376, 13.474]]}, "notes_on_the_results": {"known_limit": "Where our DFT code holds a lanthanide's 4f shell in the core, it uses pslibrary's PAW files with an added f projector. That projector was set by agreement with VASP, so a repeat in VASP isn't wholly independent. "}, "run_times": ["melt and quench of 2 cells with the learned potential PET-MAD, 64 runs (168 atoms): 2,017 to 6,355 s each on 4 vCPUs (AMD EPYC, Intel Xeon).", "r²SCAN relaxation in our DFT code, 128 runs (168 atoms): 111 to 1,017 s each on 16 vCPUs (AMD EPYC, Intel Xeon).", "HSE06 single point in our DFT code, 4 runs (168 atoms): 610 to 1,222 s each on 16 vCPUs (AMD EPYC, Intel Xeon)."]}